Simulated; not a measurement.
{"formula": "PdS", "space_group": "P4_2/m", "property": "spin–orbit splittings at the band edges", "method": {"name": "r²SCAN with spin–orbit coupling", "program": "dft", "known_error": "In our tests on 11 semiconductors with no atom heavier than tellurium, r²SCAN's split-off energies were typically 5% under the measured ones (in Carrier and Wei, arXiv:cond-mat/0403409), while its gaps are usually too narrow, and its spin splittings have had only one test against measurement (Sakano et al., arXiv:1205.3005)."}, "notes": ["The bands, and so the gap, were made self-consistent with spin–orbit coupling, with no atom moved.", "The crystal has an inversion, which with time reversal keeps every level twofold, so no band's spins are split.", "Coordinates of k are in the reciprocal axes of the conventional cell."], "caution": "The crystal's structure or ground state is in some doubt; see the notes after the results.", "values": {"r²SCAN_gap_without_the_coupling_eV": 0.17, "r²SCAN_gap_with_the_coupling_eV": 0.17, "valence_top_at": "near k = (0.01, 0.01, 0.5)", "conduction_bottom_at": "Γ", "valence_spin_splitting_meV": 0, "valence_spin_splitting_coefficient_α_eV_Å": 0, "conduction_spin_splitting_meV": 0, "conduction_spin_splitting_coefficient_α_eV_Å": 0}, "measured": ["Measured: band gap 1.6 eV.", "Measured: band gap 1.6 eV (approximate, n-type).", "Measured: optical gap 1.6 eV (at an unstated temperature)."], "structure": {"cell": {"a": 6.474, "c": 6.636}, "sites": [["Pd", "2c", 0, 0.5, 0], ["Pd", "2e", 0, 0, 0.25], ["Pd", "4j", 0.468, 0.2574, 0], ["S", "8k", 0.193, 0.308, 0.2287]], "relaxed_in": "r²SCAN", "starting_structure": "a measured one from the Crystallography Open Database"}, "ground_state": {"method": "r²SCAN", "program": "dft", "energy_above_hull_meV_per_atom": 0, "magnetic_order": "none"}, "notes_on_the_results": {"notes": ["Without the coupling, neither edge is a threefold level that lies clear of the other bands, so no split-off energy is given.", "The remaining notes are on the crystal's structure and ground state.", "In r²SCAN, a gap as narrow as this crystal's is often half the real one, or less."]}, "run_times": {"this_property": ["r²SCAN+SOC single point with band energies (16 atoms, 54 k-points, with a search for the band edges): 6.3 min on 16 vCPUs (AMD EPYC)."]}}